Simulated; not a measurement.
{"formula": "YFe2Ge2", "space_group": "I4/mmm", "property": "vacancy", "of": {"defect": "Y vacancy", "charge": 0}, "method": {"name": "r²SCAN supercell, relaxed in a fixed cell", "program": "dft", "known_error": "In 25 pure metals the vacancy's energy was 0.3 eV from the measured one on average and up to 1.1 eV off; no alloy or metallic compound was checked, and of magnetic compounds only two oxides, whose O vacancies were 0.3 and 0.9 eV too high."}, "notes": ["It is in a ferromagnetic supercell of 60 atoms that repeats every 10.9 Å.", "In the compound the chemical potential of Y is at most its element's, and wherever it is lower, the vacancy costs less by as much.", "The remaining notes are on the crystal's structure and ground state.", "r²SCAN can give a metal moments that are too large, or that the real one lacks, and can choose the wrong order."], "structure": {"cell": {"a": 3.919, "c": 10.878}, "sites": [["Y", "2a", 0, 0, 0], ["Fe", "4d", 0, 0.5, 0.25], ["Ge", "4e", 0, 0, 0.3857]], "relaxed_in": "r²SCAN", "starting_structure": "a calculated one from the Materials Project"}, "values": {"formation_energy_with_its_atom_put_in_its_element_eV": 4.26, "the_same_with_no_atom_moved_eV": 4.39, "element_as": "hcp Y (space group P6_3/mmc, ferromagnetic in r²SCAN, unlike the real metal; the moments lower that metal by about 40 meV per Y atom)", "change_of_net_moment_muB": -0.7}, "ground_state": {"method": "r²SCAN", "program": "dft", "energy_above_hull_meV_per_atom": 0, "magnetic_order": "ferromagnetic"}, "notes_on_the_results": {"notes": ["Relaxing moves the nearest atoms: 8 Ge by 0.08 Å inwards; 8 Fe by 0.03 Å outwards.", "A learned potential (PET-OMat) gave DFT its first guess, and found no other low minimum by pushing the atoms around this vacancy."]}, "run_times": {"this_property": ["The learned potential PET-OMat, relaxations of a supercell with a vacancy (59 atoms, 1 defect position): 28 s on 16 vCPUs (AMD EPYC).", "r²SCAN relaxation in a fixed cell, 2 runs (16 k-points, spin-polarised, 4 steps): 42 s (59 atoms) and 43 s (60 atoms) on 16 vCPUs (AMD EPYC).", "r²SCAN single point, 2 runs (5 atoms, spin-polarised): 7 s (192 k-points) and 18 s (1,728 k-points) on 4 vCPUs (AMD EPYC).", "r²SCAN single point, 2 runs (59 atoms, spin-polarised): 54 s (16 k-points) and 3.1 min (144 k-points) on 16 vCPUs (AMD EPYC).", "Together these used 96 vCPU-minutes.", "Its runs, timed or not, include those on the perfect crystal, but not any shared ones behind its element's energy."]}}